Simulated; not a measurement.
{"formula": "CoTiO3", "space_group": "R-3", "property": "the optical frequencies, with the atoms that move in each", "method": {"name": "lattice dynamics at Γ, starting from the crystal as relaxed in PBEsol", "program": "our DFT code", "run_in": "PBEsol", "as_run": ["Our DFT code calculated the vibrations at Γ by perturbation theory in PBEsol, for the relaxed crystal, in its magnetic order."], "in_general": "The harmonic frequencies at the zone centre of the primitive cell are calculated in the ground state's own method and magnetic order, for a metal or an insulator. They leave out the longitudinal shift, anharmonicity and the rest of the zone, so they can't show that a crystal is stable. Against 15 or more crystals' measurements, r²SCAN's and HSE06's highest frequency was typically 2 or 3% off, more if soft. Our DFT code gives the force constants, or VASP the forces on displaced atoms, from which our own scripts take them. The scripts impose the crystal's symmetry and the acoustic sum rule, and find the modes.", "caveats": ["The ground state's runs didn't search the filling of the open d or f shell, so a state of lower energy, perhaps with a gap, may have been missed."]}, "notes": ["Our DFT code calculated the vibrations at Γ by perturbation theory in PBEsol, for the relaxed crystal, in its magnetic order."], "structure": {"cell": {"a": 4.98, "c": 13.822}, "sites": [["Co", "6c", 0, 0, 0.1508], ["Ti", "6c", 0, 0, 0.3541], ["O", "18f", 0.0189, 0.3629, 0.9198]], "relaxed_in": "PBEsol", "starting_structure": "a measured one from the Crystallography Open Database"}, "values": {"lowest_optical_vibration_at_Γ_in_cm⁻¹": 112, "highest_vibration_at_Γ_without_the_longitudinal_shift_in_cm⁻¹": 647}, "notes_on_the_results": {"notes": ["Optical vibrations at Γ in cm⁻¹, each with the element that has the largest share of its kinetic energy: 112 (×2, 88% Co), 176 (90% Co), 213 (87% Ti), 232 (×2, 47% Ti), 269 (×2, 95% O), 271 (50% Co), 291 (×2, 79% O), 330 (×2, 56% Ti), 344 (55% O), 369 (99% O), 402 (×2, 95% O), 433 (×2, 73% O), 454 (95% O), 467 (69% O), 516 (×2, 88% O), 590 (×2, 87% O), 634 (96% O), 647 (99% O).", "Each element's frequency in cm⁻¹, if one of its atoms moved in every primitive cell, all in step, with the other atoms held, as a root mean square over sites and directions: Co 192, Ti 320 and O 435. The root mean square of all the frequencies at Γ, with the three acoustic ones as zero, is 376 cm⁻¹."]}, "run_times": {"this_calculation": ["Our DFT code, PBEsol DFPT Γ-point phonons with their ground state (20 atoms, 500 k-points, spin-polarised): 2.3 h on 16 vCPUs (Intel Xeon)."]}}